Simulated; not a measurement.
{"formula": "ScZrInAl", "space_group": "P4mm", "property": "magnetic moments under pressure", "method": {"name": "r²SCAN, from cells of slightly less and more volume with the shape and atoms relaxed, at 0 K", "program": "dft", "known_error": "In our tests of r²SCAN on three strongly magnetic metals, the net moment's fall with pressure was within 12% of the measured one in two of them, but three times too small in YFe₂, and in 29 crystals whose d ln m/d ln V was 1 or more, another meta-GGA found no magnetic order in half, and typically differed by a factor of two in the rest."}, "notes": ["The remaining notes are on the crystal's structure and ground state.", "r²SCAN can give a metal moments that are too large, or that the real one lacks, and can choose the wrong order."], "caution": "The crystal's structure or ground state is in some doubt; see the notes after the results.", "structure": {"cell": {"a": 3.073, "c": 8.749}, "sites": [["Sc", "1a", 0, 0, 0], ["Zr", "1a", 0, 0, 0.4671], ["In", "1b", 0.5, 0.5, 0.7344], ["Al", "1b", 0.5, 0.5, 0.2347]], "relaxed_in": "r²SCAN", "starting_structure": "a calculated one from the Alexandria database"}, "values": {"log_moment_slope_with_log_volume": 2.71, "hydrostatic_bulk_modulus_GPa": 88.2}, "ground_state": {"method": "r²SCAN", "program": "dft", "energy_above_hull_meV_per_atom": 67, "magnetic_order": "ferromagnetic", "kind_of_order_is_decided_in_this_method": false}, "notes_on_the_results": {"notes": ["With 2% less and more volume (steps of 0.02 in ln V), and the shape and atoms relaxed, in the same magnetic order, the pressure changes by +1.84 and −1.69 GPa, which is a bulk modulus of 88.2 GPa. Each 1% of volume changes a by 0.36% and c by 0.27%.", "The integral of the spin density's size, which is 0.14 μB per atom, changes by −5.39% when squeezed and by +5.45% when stretched, so d ln m/d ln V is 2.71. The net moment changes by −0.031 and +0.031 μB per formula unit.", "The remaining notes are on the crystal's structure and ground state.", "The magnetic order is undecided, since the lowest states are too close to rank with confidence."]}, "run_times": {"this_property": ["r²SCAN relaxation in a fixed cell, 5 runs (4 atoms, 2,560 k-points, spin-polarised): from 18 s (2 steps) to 29 s (4 steps) on 16 vCPUs, summing to 2.0 min."]}}